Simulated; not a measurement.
{"material": "amorphous Si₅₂Al₂₈P₂₀ oxide", "nominal_atomic_percent": {"Al": 9.46, "O": 66.22, "P": 6.76, "Si": 17.57}, "how_its_cells_were_made": "The learned potential PET-MAD-S 1.6 cooled 6 melts of about 99 atoms (starting temperature 3800 to 4500 K) at 83 to 99 K/ps, with its pressure corrected to DFT's, to 45% of their starting temperature, and then to 300 K in a few ps. VASP, in r²SCAN+rVV10 without spin, then relaxed each glass's atoms and volume at 0 K. Springs kept the hot anions from pairing. So fast a quench leaves more disorder than a real glass has, and the composition may really crystallise or unmix.", "cells": 6, "density": {"method": "The volume that VASP's r²SCAN+rVV10 gave after the learned potential's quench.", "known_error": "It was 4% from the measured density (root mean square) in 45 oxide glasses and dense films.", "g_per_cm3": 2.32}, "thermal_conductivity": {"method": "Calculated by the harmonic theory of Allen and Feldman, in r²SCAN+rVV10 without spin, by our plane-wave PAW DFT code. That relaxed each cell's atoms again at its volume, to 0.003 eV/Å, and found its force constants by perturbation theory, at 500 eV and Γ. They were interpolated to 4×4×4 wavevectors, with the long-ranged forces of the Born charges. A mode's diffusivity sums its couplings to the others by the heat flux, and we gave that sum's delta function a Gaussian's standard deviation of 1.5 meV, which is four spacings of the lower half of the modes. The modes have Bose–Einstein statistics, and the structure is frozen at every temperature. Anharmonicity, the long free paths of sound waves, any electrons' heat and a film's interfaces are left out.", "known_error": "It usually reads low, and it failed its check on films. For about 55 bulk oxide glasses at room temperature, it gave a median 0.8 of the measured value, and 0.65 to 1.1 for eight in ten. About a quarter of those were measured as diffusivities, which we multiplied by our own heat capacities. For 19 oxide and nitride films the median was 0.8 too, but that range was 0.5 to 1.6, and it predicted the changes between one laboratory's films no better than assuming none. In–Zn and In–Ga–Zn oxides read 0.45 to 0.75, and no oxide of Hf or Zr could be checked. Other temperatures are nearly unchecked, and the cold values can be much lower still, as Si₃N₄'s was at 100 K.", "numerical_tests": "In tests on three to fourteen oxide cells each, other k-points, a higher cutoff or HSE06 moved the value at 300 K by under 2%. Twice the atoms moved Al₂O₃'s by 2%, and SiO₂'s by −1 ± 8%. VASP's force constants, with our own sum, agreed within 3% in two cells.", "cautions": ["Some of these results are doubtful; see the notes after them."], "at_300_k_w_per_m_k": 0.849, "its_standard_error_over_the_cells": 0.04, "by_cell_at_300_k_w_per_m_k": {"1": 0.789, "2": 0.778, "3": 0.797, "4": 0.828, "5": 0.86, "6": 1.04}, "thermal_diffusivity_at_300_k_mm2_per_s": 0.493, "by_temperature_w_per_m_k": {"100 K": 0.426, "150 K": 0.589, "200 K": 0.703, "250 K": 0.786, "300 K": 0.849, "400 K": 0.936, "500 K": 0.992, "600 K": 1.03}, "notes_on_the_results": {"cautions": ["In cell 6, some interpolated modes away from Γ are imaginary, and are left out."]}}, "minimum_thermal_conductivity": {"method": "Cahill and Pohl's formula, for comparison, with the speeds of sound from Voigt's averages of VASP's r²SCAN+rVV10 elastic constants. For those a learned potential proposed how the ions follow a strain.", "known_error": "For about 75 oxides and nitrides, the value at 300 K was a median 1.0 times the measured one, and 0.7 to 1.6 for eight in ten. Such cells' Young's moduli average about a fifth under the measured ones, so the speeds are probably a tenth low.", "longitudinal_and_transverse_speeds_km_per_s": [5.72, 3.38], "at_300_k_w_per_m_k": 1.0, "at_high_temperature_w_per_m_k": 1.2}, "thermodynamics": {"method": "Our harmonic sums over the same r²SCAN+rVV10 modes of our DFT code, at constant volume.", "known_error": "They weren't checked against measurements. They leave out anharmonicity, expansion, the glass transition and the configurational entropy.", "heat_capacity_j_per_g_k": {"100 K": 0.267, "150 K": 0.417, "200 K": 0.545, "250 K": 0.652, "300 K": 0.742, "400 K": 0.879, "500 K": 0.972, "600 K": 1.04}, "vibrational_entropy_at_300_k_j_per_k_and_mole_of_atoms": 14.4, "zero_point_energy_mev_per_atom": 103.0}, "vibrations": {"method": "Our sums over the same harmonic r²SCAN+rVV10 modes and Allen–Feldman diffusivities of our DFT code, with the cells pooled. A participation ratio is 1 where all atoms share a mode's energy equally.", "known_error": "They weren't checked against measurements. In four cells of various glasses, VASP's wavenumbers agreed within about 5 cm⁻¹ (root mean square). So small a cell describes the lowest band poorly, and overstates a localised mode's participation ratio.", "columns": ["per cent of the modes", "their mean diffusivity in mm²/s", "per cent of the conductivity at 300 K", "their mean participation ratio at Γ", "per cent of the infrared intensity at Γ, by the Born charges of every cell"], "by_wavenumber_per_cm": {"0 to 100": [6.2, 0.874, 18.1, 0.49, 0.1], "100 to 200": [12.0, 0.735, 28.5, 0.52, 0.4], "200 to 300": [11.9, 0.554, 19.8, 0.47, 1.4], "300 to 400": [12.6, 0.412, 14.0, 0.45, 4.5], "400 to 500": [11.4, 0.306, 8.2, 0.44, 11.3], "500 to 600": [6.6, 0.287, 3.7, 0.39, 4.2], "600 to 700": [6.3, 0.313, 3.2, 0.35, 4.5], "700 to 800": [7.6, 0.227, 2.2, 0.29, 6.2], "800 to 900": [4.1, 0.117, 0.5, 0.18, 4.5], "900 to 1000": [2.8, 0.057, 0.1, 0.07, 9.4], "1000 to 1100": [7.3, 0.163, 0.6, 0.17, 29.1], "1100 to 1200": [7.9, 0.262, 0.9, 0.22, 19.3], "1200 to 1300": [3.1, 0.232, 0.2, 0.12, 4.7], "1300 to 1400": [0.3, 0.016, 0.0, 0.03, 0.5]}}, "dielectric_response": {"method": "Perturbation theory in r²SCAN+rVV10 by our DFT code, on a shifted 2×2×2 mesh, with the ions' part from the harmonic modes at Γ. One soft mode can dominate that part in a cell, so these are medians over every cell.", "known_error": "These weren't themselves checked against measurements. In 356 oxide cells both constants were a median 2% above those of a method in VASP, whose static constant erred by about 25% against measured oxides. That one was 1.6 to 1.8 times too high for five of nine films with much La or Zr, and only 0.4 to 0.6 of the four highest measured constants, those of Nb₂O₅, SrTa₂O₆, LaLuO₃ and a bismuth borate.", "electronic_dielectric_constant": 2.19, "static_dielectric_constant": 4.25, "mean_born_charges_e": {"Al": 2.7, "O": -1.58, "P": 3.45, "Si": 3.17}}, "run_times": ["r²SCAN+rVV10 relaxation, perturbation theory with a field and Allen–Feldman sums in our DFT code, 6 runs (98 to 100 atoms): 372 to 446 s each on 16 vCPUs (AMD EPYC)."]}